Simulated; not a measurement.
{"formula": "Sc2CrRh9", "space_group": "P4/mmm", "property": "relaxed structure and formation energy", "method": {"name": "r²SCAN", "program": "dft", "known_error": "On magnetic metals in our tests, it missed measured formation enthalpies by 0.08 eV per atom and volumes by 2% on average. Its competing phases and elements may have used any of our builds. Put on one zero, their energies agreed within 0.13 meV per atom in nine of ten, but about one magnetic run in fifty ended in another state."}, "notes": ["A learned potential took the relaxation's first steps, and DFT finished it. No distortion of lower symmetry was looked for, except any that an order of spins or orbitals brings, so the crystal may be unstable against one.", "The hull is built from a list of measured and predicted phases of these elements, in the same method. Most of those were relaxed by a learned potential and then loosely by DFT, which in a few left the potential's cell as it was.", "In our tests the cohesive energies of 22 transition metals missed by 0.4 eV per atom on average, and a compound carries its elements' errors in proportion.", "The states at the Fermi level are averaged over about 0.1 eV.", "A label such as Rh1 counts that element's sites, in the structure's order.", "Our list of phases has no other structure of this formula, so none was compared.", "r²SCAN puts the magnetic metals Cr, Fe and Co too low in energy beside many of their compounds, so one that has been made can seem unstable, most of all where that element is among its competing phases. In our tests, the formation energies of CoSb, Co₂P, Zr₂Co, HfCo₂, FeGe, FeSi and Cr₃Si lay about 0.1 to 0.2 eV per atom above measured ones, but those of Pt's alloys with Cr or Fe (CrPt₃, FePt, FePt₃ and Fe₃Pt) lay about as far below.", "r²SCAN can give a metal moments that are too large, or that the real one lacks, and can choose the wrong order."], "structure": {"cell": {"a": 3.852, "c": 11.632}, "sites": [["Sc", "2g", 0, 0, 0.3328], ["Cr", "1a", 0, 0, 0], ["Rh", "1c", 0.5, 0.5, 0], ["Rh", "2e", 0, 0.5, 0.5], ["Rh", "2h", 0.5, 0.5, 0.3293], ["Rh", "4i", 0, 0.5, 0.1569]], "relaxed_in": "r²SCAN", "before_relaxation": {"source": "a calculated one from the Alexandria database", "space_group": "P4/mmm", "cell": {"a": 3.876, "c": 11.74}, "sites": [["Sc", "2g", 0, 0, 0.3322], ["Cr", "1a", 0, 0, 0], ["Rh", "1c", 0.5, 0.5, 0], ["Rh", "2e", 0, 0.5, 0.5], ["Rh", "2h", 0.5, 0.5, 0.3289], ["Rh", "4i", 0, 0.5, 0.1555]]}}, "values": {"formation_energy_eV_per_atom": -0.474, "energy_above_hull_meV_per_atom": 8, "cohesive_energy_eV_per_atom": 5.52, "band_gap_eV": 0.0, "states_at_fermi_level_per_eV_per_atom": 0.86, "unenhanced_sommerfeld_coefficient_mJ_per_K2_per_mol_of_atoms": 2.02, "density_g_per_cm3": 10.28, "volume_Å3_per_atom": 14.38, "magnetic_order": "antiferromagnetic", "kind_of_order_is_decided_in_this_method": true, "net_moment_μB_per_formula_unit": 0.0, "dimensions_of_bonding": 3, "is_polar": false, "nearest_neighbours_Å": {"Cr–Rh": 2.65, "Rh–Rh": 2.65, "Sc–Rh": 2.72}, "neighbours": {"Sc": "12 Rh (4 at 2.72, 4 at 2.74 and 4 at 2.81 Å) [cuboctahedron]", "Cr": "12 Rh (8 at 2.65 and 4 at 2.72 Å) [cuboctahedron]", "Rh1": "8 Rh at 2.65 Å and 4 Cr at 2.72 Å [cuboctahedron]", "Rh2": "8 Rh (4 at 2.72 and 4 at 2.77 Å) and 4 Sc at 2.74 Å [cuboctahedron]", "Rh3": "4 Sc at 2.72 Å and 8 Rh (4 at 2.77 and 4 at 2.78 Å) [cuboctahedron]", "Rh4": "2 Cr at 2.65 Å, 8 Rh (2 at 2.65, 4 at 2.72 and 2 at 2.78 Å) and 2 Sc at 2.81 Å [cuboctahedron]"}, "shortest_distances_of_other_pairs_Å": {"Sc–Sc": 3.85, "Cr–Cr": 3.85, "Sc–Cr": 3.87}, "lowest_mixture_of_other_formulas": [{"formula": "ScRh3", "space_group": "Pm-3m", "share_of_atoms": 0.667, "formation_energy_eV_per_atom": -0.646, "structure_is_from": "the Materials Project"}, {"formula": "CrRh3", "space_group": "Pm-3m", "share_of_atoms": 0.333, "formation_energy_eV_per_atom": -0.155, "structure_is_from": "the Materials Project"}], "energy_above_that_mixture_meV_per_atom": 8}, "notes_on_the_results": {"notes": ["The formation energy is relative to hcp Sc (ferromagnetic in r²SCAN, unlike the real metal; the moments lower that metal by about 40 meV per Sc atom), antiferromagnetic bcc Cr and fcc Rh."]}, "run_times": {"relaxation_and_ground_state": ["The learned potential PET-OMat, first guess at the structure, which DFT may not use (12 atoms): 11 s on 4 vCPUs (AMD EPYC).", "r²SCAN single point, 3 runs (12 atoms): from 15 s (50 k-points, spin-polarised) to 25 s (256 k-points, spin-polarised, light settings) on 4 vCPUs (AMD EPYC), summing to 55 s.", "r²SCAN single point, 7 runs (spin-polarised): from 11 s (12 atoms, 486 k-points) to 38 s (24 atoms, 294 k-points) on 16 vCPUs (AMD EPYC), summing to 2.2 min.", "r²SCAN relaxation (12 atoms, 256 k-points, spin-polarised, 5 steps): 22 s on 16 vCPUs (AMD EPYC).", "r²SCAN single point with band energies (24 atoms, 294 k-points, bands at 72 k-points, spin-polarised): 55 s on 16 vCPUs (AMD EPYC).", "Together these used 60 vCPU-minutes."]}}